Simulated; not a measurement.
{"formula": "Ti6Sn5", "space_group": "P6_3/mmc", "property": "surface energy and work function", "of": {"face": "(0 0 0 1)", "terminations": ["1.5 Ti (out of Ti3Sn), with Ti3Sn4 at 1.43 Å beneath it as cut", "Ti1.5Sn (out of Ti3Sn), with Ti3Sn4 at 1.42 Å beneath it as cut"]}, "method": {"name": "r²SCAN on a slab", "program": "dft"}, "notes": ["Those differ slightly, which adds to the error of any difference between the runs, and can by itself fail a check.", "The cut shares one plane's atoms unevenly between the two sides, and a face that ends in a whole plane can have very different values.", "The slab's two sides differ, so its energy and stress are their means, and any pair of numbers is in the order of the terminations.", "The slab is bare and stoichiometric. A learned potential (PET-OMat) chose its cut and starting positions, from which r²SCAN relaxed it, with its middle held.", "The values leave out spin–orbit coupling."], "caution": "Some of these results are doubtful; see the notes after them.", "values": {"mean_surface_energy_J_per_m2": null, "work_function_eV": null}, "structure": {"cell": {"a": 9.265, "c": 5.699}, "sites": [["Ti", "6g", 0.5, 0, 0], ["Ti", "6h", 0.1561, 0.3122, 0.25], ["Sn", "2a", 0, 0, 0], ["Sn", "2c", "1/3", "2/3", 0.25], ["Sn", "6h", 0.7954, 0.5908, 0.25]], "relaxed_in": "r²SCAN", "starting_structure": "a measured one from the Crystallography Open Database", "slab": {"atoms": 88, "thickness_A": 11.4, "surface_cell": {"a": 9.26, "b": 16.05, "gamma": 90.0}}}, "ground_state": {"method": "r²SCAN", "program": "dft", "energy_above_hull_meV_per_atom": 0, "magnetic_order": "antiferromagnetic", "kind_of_order_is_decided_in_this_method": false}, "notes_on_the_results": {"notes": ["The slab, or the cell that it's set against, may not have kept the crystal's state of spins and orbitals. So its figures are unreliable, and none is given as a value.", "The cut breaks 24.2 Ti–Sn (2.82 to 3.03 Å), 12.1 Ti–Ti (2.85 to 3.11 Å) and 9.4 Sn–Sn (2.85 to 3.52 Å) bonds per nm², for the two new faces together.", "The remaining notes are on the crystal's structure and ground state.", "Learned potentials relaxed some other structures of this formula and put them higher, and DFT didn't calculate them, so one may still be lower.", "The magnetic order is undecided, since the lowest states are too close to rank with confidence. DFT often gives a metal weak moments that the real one lacks, so this one's may not be real."], "on_the_method": {"known_error": "None applies, since it gives no value."}}, "run_times": {"this_property": ["The learned potential PET-OMat, first guess at the structure, which DFT may not use (44 atoms): 8 s on 4 vCPUs (AMD EPYC).", "The learned potential PET-OMat, screening and relaxations of candidate slabs, 3 runs (at most 96 atoms): from 97 s (1 face) to 2.3 min (5 faces) on 16 vCPUs (AMD EPYC), summing to 5.6 min.", "r²SCAN relaxation in a fixed cell, with its SCF unconverged, 5 runs (spin-polarised, cell with vacuum): from 34 min (44 atoms, 28 k-points) to 16 h (88 atoms, 21 k-points) on 16 vCPUs (AMD EPYC), summing to 39 h.", "r²SCAN relaxation in a fixed cell, out of memory, 2 runs (88 atoms, spin-polarised, cell with vacuum): 9 s (12 k-points) and 10 s (21 k-points) on 32 vCPUs (AMD EPYC).", "r²SCAN relaxation in a fixed cell, 2 runs (spin-polarised, cell with vacuum): 2.3 h (44 atoms, 28 k-points, 7 steps) and 2.8 h (88 atoms, 12 k-points, 9 steps) on 32 vCPUs (AMD EPYC).", "r²SCAN relaxation in a fixed cell (44 atoms, 28 k-points, spin-polarised, cell with vacuum, 6 steps): 52 min on 16 vCPUs (AMD EPYC).", "r²SCAN single point, 4 runs (44 atoms, spin-polarised): from 4.2 min (60 k-points, cell with vacuum) to 7.6 min (288 k-points) on 16 vCPUs (AMD EPYC), summing to 24 min.", "r²SCAN single point (88 atoms, 24 k-points, spin-polarised, cell with vacuum): 4.4 h on 32 vCPUs (AMD EPYC).", "Together these used 955 vCPU-hours.", "These runs were for 5 cuts of its faces together."]}}